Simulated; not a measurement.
{"formula": "WCoP8", "space_group": "P-31c", "property": "orbital make-up of the electronic states", "method": {"name": "r²SCAN, with Löwdin's projections of the states", "program": "our DFT code", "known_error": "In our tests on 61 crystals, our DFT code and VASP agreed within 0.05 eV on a centre and 1 point on a share nine times in ten, but another choice of orbitals often changes a share by 10 to 60% of itself, and typically moves a centre by 0.1 eV, or by 0.3 for an early metal's d and 0.7 for a metal's p."}, "notes": ["Our DFT code projects the states on free atoms' orbitals, made orthogonal by Löwdin's method, and our own script averages over energy, so counts and shares are approximate.", "A shell's centre is the mean energy of the middle 80% of its filled states, over all its element's atoms, and its marks are the means around their 10% and 90% points. Its count includes its share of the bonds, so a formally empty shell has one too.", "Energies are from the Fermi level, and states are counted down to −12 eV, or −17 for W 5d and P 3p. A shell may have gaps between its marks, so its centre is a mean and needn't be a level. Weight in a distant band can pull a mark far out, and the centre too.", "Densities of states are of both spins, and are converged to about 5%, except beside narrow peaks and in dips. Those at the Fermi level are averaged over about 0.1 eV, so beside a steep edge they take in its tail.", "The rest of the states lies in shells that aren't named, such as most elements' outer s, or in no orbital, as between the atoms. Most metals' empty p shells aren't projected on, so their neighbours' counts and shares take in part of that weight.", "These states are calculated without spin–orbit coupling, which would split W 5d.", "The remaining notes are on the crystal's structure and ground state.", "r²SCAN puts the magnetic metals Cr, Fe and Co too low in energy beside many of their compounds, so one that has been made can seem unstable, most of all where that element is among its competing phases."], "structure": {"cell": {"a": 6.189, "c": 8.733}, "sites": [["W", "2c", "1/3", "2/3", 0.25], ["Co", "2b", 0, 0, 0], ["P", "4f", "1/3", "2/3", 0.5365], ["P", "12i", 0.044, 0.3154, 0.6502]], "relaxed_in": "r²SCAN", "starting_structure": "a guess, made by putting other elements into another crystal's structure, and relaxing or resizing it with learned potentials"}, "values": {"filled_shells": {"W 5d": {"electrons_per_atom": 5.3, "centre_eV": -2.83, "lower_mark_eV": -7.8, "upper_mark_eV": -0.6}, "Co 3d": {"electrons_per_atom": 7.9, "centre_eV": -2.52, "lower_mark_eV": -4.6, "upper_mark_eV": -1.5}, "P 3p": {"electrons_per_atom": 3.4, "centre_eV": -5.06, "lower_mark_eV": -10.8, "upper_mark_eV": -1.8}}, "states_at_the_fermi_level_per_eV_per_atom": 0.35, "mean_states_per_eV_per_atom_in_ranges_from_the_fermi_level": {"−1.5 to 0 eV": 0.31, "−0.3 to 0 eV": 0.31, "0 to 0.3 eV": 0.3, "0 to 1.5 eV": 0.24}, "shares_at_the_fermi_level_percent": {"P 3p": 58, "Co 3d": 14, "W 5d": 11, "the rest": 17}, "states_at_the_fermi_level_per_eV_per_atom_of_its_element": {"W 5d": 0.4, "Co 3d": 0.48, "P 3p": 0.25}}, "ground_state": {"method": "r²SCAN", "program": "our DFT code", "energy_above_hull_meV_per_atom": 52, "magnetic_order": "none"}, "notes_on_the_results": {"notes": ["Within 1.5 eV of the Fermi level the density of states, per eV and atom and averaged over about 0.1 eV, is highest (0.51) at −0.60 eV. It stays above half of that from −0.93 to −0.43 eV. Within 1.5 eV of the Fermi level it is lowest (0.008) at +0.50 eV."]}, "run_times": {"this_property": ["Our DFT code, r²SCAN single point with density of states (20 atoms, 196 k-points, 1,152-point k-mesh for the density of states): 22 s on 16 vCPUs (AMD EPYC)."]}}